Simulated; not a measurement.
{"series": "Cl atoms in place of O in amorphous In–Ga–Zn oxides with In:Zn = 3:1", "what_changes": "Ga's share of the cations, and the rate of cooling where the members' names differ in it", "about": "These values are gathered from the members' own records, and the series may have further members that aren't given here. A pair of members is compared in the methods that have both. The methods disagree on it if two put it in opposite orders, each by more than any stated margin, and it's otherwise too close to tell if one is within that margin. Signs are counted likewise. A percentage is null where the mean size is within the margin. Agreement between methods doesn't show that they're right.", "quantities": [{"quantity": "the mean over sites of the barrier of the lowest hop found at charge +1 (Cl moves to another place), in eV", "methods_and_checks": ["Plane-wave PAW DFT in our DFT code, in periodic amorphous cells of about 72 metal atoms that a learned potential quenched and r²SCAN relaxed. r²SCAN found the structures, and the hybrids are single points there. DD-PBE0 has 1/ε∞ of exact exchange, and HISS is a double range-separated hybrid. Each site is an O that was chosen at random, apart from its cell's others. \"HSE06, relaxed\" is no single point, but has each structure converged again in HSE06. At each charge DFT relaxed starting structures about the site. Where a first round of those gave a form of the wanted sort, with an even number of electrons, a learned potential proposed more. The lowest form of that sort was taken, which needn't be the lowest in the cell. Where hops were searched, it then settled, step by step, into any lower minimum that it reaches with its charge kept, either over less than 0.2 eV or, if that minimum is no hop away, by a way no higher than its lowest hop. The film wasn't annealed about it. At +1 it's the ion Cl⁻ at the chosen O's site, or within 2.5 Å of it. At −1, r²SCAN searched for a form that traps two further electrons on metals, of which one lies within 4.2 Å of that site or of the ion. Where there is none, or the level (+1/−1) lies over the conduction edge, it's a shallow donor as far as this search shows, and any such trap is at most metastable. Its starts had the ion at or beside its site, so that form and level are for an ion that has had no time to diffuse away. Parting into a neutral vacancy and a distant ion is often lower, and is estimated apart, where both were calculated. That adds the vacancy's formation energy to that of the added ion that is its cell's lowest in r²SCAN, with no interaction or barrier. Charge 0 wasn't searched, since all three traps of one electron that we tested gave it to the band in a larger cell. A hop moves the defect by over 1.5 Å, or changes which anions are bonded to each other. It keeps its charge all the way, and in r²SCAN has a barrier back of at least 0.15 eV. Ways on which the charge leaves for a band weren't aimed at, and don't count. A move of under 2.5 Å counts only if the ion both loses a metal and gains one. Changing places with an O was hardly searched. A hop may only cross the void that it's in, and leaving that can take several times as much, so the lowest doesn't show how mobile it is. Its hops were aimed at places between the film's atoms. Most leave its own site vacant, though an O may move in. Those by way of a second vacancy, which may be far lower, weren't searched. A hop's barrier is r²SCAN's highest saddle over the start, with no zero-point energy or correction for images. Where it has several, those within 0.1 eV of that one were tested too, and some lower ones, as where its prefactor is large. Its rate adds the waiting time over any of them that lengthens the wait by a quarter or more in some method. An untested one may still be the slowest. A rate is along that one way, and counts no time in any minimum but the start. A hop's end may fall further. A single hop may be undone, so these aren't the activation energies of diffusion. A hop is a site's lowest of its sort in r²SCAN, even where the defect would sooner ionise. A site has no value where none of that sort was converged, and may have none where its search suggests a lower one, so those that have one needn't be typical. Nor has it one in a method in which the hop is shallow, with a filled level at its start or a counted saddle over the conduction edge or within 0.3 eV of it. Of a site's hops that end with the same sort of bonds among anions, only the lowest counts, and none does where a lower way was left unjoined. Two sites that lead to one form and hop count once. The methods share their sites, so they can agree on a difference that is only the sites' scatter. At 14 sites of seven such defects in two compositions, r²SCAN's search was repeated with about twice the starts and paths. Two, of F and Cl in an O's place, found lower starts and hadn't ended. Of the others' 14 lowest barriers, eight stayed within 0.05 eV, and six fell, by 3 to 23%, so a lower hop is often missed. Converged again in cells four times as large, in r²SCAN at the lower cutoff, 13 barriers moved by 0.06 eV (root mean square; 4% of their mean), and one of them by about 20%. Another, which moves 26 atoms, didn't converge there. At the same structures, 94 r²SCAN barriers, none of them O₂'s, differed in VASP by 0.05 eV (root mean square; 4% of their mean), and the oxide ion's by 9%. Against the RPA at the same structures, 131 barriers of F, Cl, N₂ and the oxide ion differed by 8% in r²SCAN, 4% in HSE06, 5% in DD-PBE0 and 14% in HISS (root mean squares, over their mean of 1.3 eV). These defects' prefactors weren't tested, and nor was the harmonic approximation. We know of no measured barrier or rate that is surely this defect's, so these values are unchecked."], "members": [{"member": "In:Ga:Zn = 3:1:1, cooled at 10 K/ps", "note": "Over 7 of 8 sites, with a standard error of about 0.33.", "r²SCAN": 1.8, "HSE06": 1.77, "DD-PBE0": 1.78, "HISS": 1.79, "HSE06, relaxed": 1.78}, {"member": "In:Ga:Zn = 3:2:1, cooled at 10 K/ps", "note": "Over 7 of 8 sites, with a standard error of about 0.42.", "r²SCAN": 1.62, "HSE06": 1.66, "DD-PBE0": 1.67, "HISS": 1.82, "HSE06, relaxed": 1.65}], "agreement": {"margin": 0.6, "all methods": {"on_each_member's_sign": {"agree": 2, "disagree": 0}, "on_each_pair's_order": {"agree": 0, "disagree": 0, "too_close_to_tell": 1}}, "HSE06 against r²SCAN": {"on_each_member's_sign": {"agree": 2, "disagree": 0}, "on_each_pair's_order": {"agree": 0, "disagree": 0, "too_close_to_tell": 1}, "mean_difference": 0.005, "mean_absolute_difference_as_percent_of_the_mean_size": 2.0, "mean_absolute_difference_in_changes_between_members_as_percent_of_their_mean_size": null}, "DD-PBE0 against r²SCAN": {"on_each_member's_sign": {"agree": 2, "disagree": 0}, "on_each_pair's_order": {"agree": 0, "disagree": 0, "too_close_to_tell": 1}, "mean_difference": 0.015, "mean_absolute_difference_as_percent_of_the_mean_size": 2.0, "mean_absolute_difference_in_changes_between_members_as_percent_of_their_mean_size": null}, "HISS against r²SCAN": {"on_each_member's_sign": {"agree": 2, "disagree": 0}, "on_each_pair's_order": {"agree": 0, "disagree": 0, "too_close_to_tell": 1}, "mean_difference": 0.095, "mean_absolute_difference_as_percent_of_the_mean_size": 6.1, "mean_absolute_difference_in_changes_between_members_as_percent_of_their_mean_size": null}, "HSE06, relaxed against r²SCAN": {"on_each_member's_sign": {"agree": 2, "disagree": 0}, "on_each_pair's_order": {"agree": 0, "disagree": 0, "too_close_to_tell": 1}, "mean_difference": 0.005, "mean_absolute_difference_as_percent_of_the_mean_size": 1.5, "mean_absolute_difference_in_changes_between_members_as_percent_of_their_mean_size": null}}}, {"quantity": "the mean over sites of log10 of the rate per second of the lowest hop found at charge +1 (Cl moves to another place), at 400 °C", "methods_and_checks": ["Plane-wave PAW DFT in our DFT code, in periodic amorphous cells of about 72 metal atoms that a learned potential quenched and r²SCAN relaxed. r²SCAN found the structures, and the hybrids are single points there. DD-PBE0 has 1/ε∞ of exact exchange, and HISS is a double range-separated hybrid. Each site is an O that was chosen at random, apart from its cell's others. \"HSE06, relaxed\" is no single point, but has each structure converged again in HSE06. At each charge DFT relaxed starting structures about the site. Where a first round of those gave a form of the wanted sort, with an even number of electrons, a learned potential proposed more. The lowest form of that sort was taken, which needn't be the lowest in the cell. Where hops were searched, it then settled, step by step, into any lower minimum that it reaches with its charge kept, either over less than 0.2 eV or, if that minimum is no hop away, by a way no higher than its lowest hop. The film wasn't annealed about it. At +1 it's the ion Cl⁻ at the chosen O's site, or within 2.5 Å of it. At −1, r²SCAN searched for a form that traps two further electrons on metals, of which one lies within 4.2 Å of that site or of the ion. Where there is none, or the level (+1/−1) lies over the conduction edge, it's a shallow donor as far as this search shows, and any such trap is at most metastable. Its starts had the ion at or beside its site, so that form and level are for an ion that has had no time to diffuse away. Parting into a neutral vacancy and a distant ion is often lower, and is estimated apart, where both were calculated. That adds the vacancy's formation energy to that of the added ion that is its cell's lowest in r²SCAN, with no interaction or barrier. Charge 0 wasn't searched, since all three traps of one electron that we tested gave it to the band in a larger cell. A hop moves the defect by over 1.5 Å, or changes which anions are bonded to each other. It keeps its charge all the way, and in r²SCAN has a barrier back of at least 0.15 eV. Ways on which the charge leaves for a band weren't aimed at, and don't count. A move of under 2.5 Å counts only if the ion both loses a metal and gains one. Changing places with an O was hardly searched. A hop may only cross the void that it's in, and leaving that can take several times as much, so the lowest doesn't show how mobile it is. Its hops were aimed at places between the film's atoms. Most leave its own site vacant, though an O may move in. Those by way of a second vacancy, which may be far lower, weren't searched. A hop's barrier is r²SCAN's highest saddle over the start, with no zero-point energy or correction for images. Where it has several, those within 0.1 eV of that one were tested too, and some lower ones, as where its prefactor is large. Its rate adds the waiting time over any of them that lengthens the wait by a quarter or more in some method. An untested one may still be the slowest. A rate is along that one way, and counts no time in any minimum but the start. A hop's end may fall further. A single hop may be undone, so these aren't the activation energies of diffusion. A hop is a site's lowest of its sort in r²SCAN, even where the defect would sooner ionise. A site has no value where none of that sort was converged, and may have none where its search suggests a lower one, so those that have one needn't be typical. Nor has it one in a method in which the hop is shallow, with a filled level at its start or a counted saddle over the conduction edge or within 0.3 eV of it. Of a site's hops that end with the same sort of bonds among anions, only the lowest counts, and none does where a lower way was left unjoined. Rates are from harmonic transition-state theory with quantum modes and no thermal expansion, times Skodje and Truhlar's tunnelling factor for a parabolic barrier. A prefactor is one saddle's rate divided by exp(−barrier/kT), so it includes the zero-point energy, which the barrier leaves out. Every method's rate has r²SCAN's prefactor, in which any other mode within 15 cm⁻¹ of zero counts as 15. Two sites that lead to one form and hop count once. The methods share their sites, so they can agree on a difference that is only the sites' scatter. At 14 sites of seven such defects in two compositions, r²SCAN's search was repeated with about twice the starts and paths. Two, of F and Cl in an O's place, found lower starts and hadn't ended. Of the others' 14 lowest barriers, eight stayed within 0.05 eV, and six fell, by 3 to 23%, so a lower hop is often missed. Converged again in cells four times as large, in r²SCAN at the lower cutoff, 13 barriers moved by 0.06 eV (root mean square; 4% of their mean), and one of them by about 20%. Another, which moves 26 atoms, didn't converge there. At the same structures, 94 r²SCAN barriers, none of them O₂'s, differed in VASP by 0.05 eV (root mean square; 4% of their mean), and the oxide ion's by 9%. Against the RPA at the same structures, 131 barriers of F, Cl, N₂ and the oxide ion differed by 8% in r²SCAN, 4% in HSE06, 5% in DD-PBE0 and 14% in HISS (root mean squares, over their mean of 1.3 eV). These defects' prefactors weren't tested, and nor was the harmonic approximation. We know of no measured barrier or rate that is surely this defect's, so these values are unchecked."], "members": [{"member": "In:Ga:Zn = 3:1:1, cooled at 10 K/ps", "note": "Over 7 of 8 sites, with a standard error of about 2.52.", "r²SCAN": -0.6, "HSE06": -0.3, "DD-PBE0": -0.3, "HISS": -0.4, "HSE06, relaxed": -0.3}, {"member": "In:Ga:Zn = 3:2:1, cooled at 10 K/ps", "note": "Over 7 of 8 sites, with a standard error of about 2.94.", "r²SCAN": 1.0, "HSE06": 0.8, "DD-PBE0": 0.6, "HISS": -0.5, "HSE06, relaxed": 0.8}], "agreement": {"margin": 4.16, "all methods": {"on_each_member's_sign": {"agree": 0, "disagree": 0, "too_close_to_tell": 2}, "on_each_pair's_order": {"agree": 0, "disagree": 0, "too_close_to_tell": 1}}, "HSE06 against r²SCAN": {"on_each_member's_sign": {"agree": 0, "disagree": 0, "too_close_to_tell": 2}, "on_each_pair's_order": {"agree": 0, "disagree": 0, "too_close_to_tell": 1}, "mean_difference": 0.05, "mean_absolute_difference_as_percent_of_the_mean_size": null, "mean_absolute_difference_in_changes_between_members_as_percent_of_their_mean_size": null}, "DD-PBE0 against r²SCAN": {"on_each_member's_sign": {"agree": 0, "disagree": 0, "too_close_to_tell": 2}, "on_each_pair's_order": {"agree": 0, "disagree": 0, "too_close_to_tell": 1}, "mean_difference": -0.05, "mean_absolute_difference_as_percent_of_the_mean_size": null, "mean_absolute_difference_in_changes_between_members_as_percent_of_their_mean_size": null}, "HISS against r²SCAN": {"on_each_member's_sign": {"agree": 0, "disagree": 0, "too_close_to_tell": 2}, "on_each_pair's_order": {"agree": 0, "disagree": 0, "too_close_to_tell": 1}, "mean_difference": -0.65, "mean_absolute_difference_as_percent_of_the_mean_size": null, "mean_absolute_difference_in_changes_between_members_as_percent_of_their_mean_size": null}, "HSE06, relaxed against r²SCAN": {"on_each_member's_sign": {"agree": 0, "disagree": 0, "too_close_to_tell": 2}, "on_each_pair's_order": {"agree": 0, "disagree": 0, "too_close_to_tell": 1}, "mean_difference": 0.05, "mean_absolute_difference_as_percent_of_the_mean_size": null, "mean_absolute_difference_in_changes_between_members_as_percent_of_their_mean_size": null}}}, {"quantity": "the mean over sites of the level (+1/−1) from the conduction edge, in eV", "methods_and_checks": ["Plane-wave PAW DFT in our DFT code, in periodic amorphous cells of about 72 metal atoms that a learned potential quenched and r²SCAN relaxed. r²SCAN found the structures, and the hybrids are single points there. DD-PBE0 has 1/ε∞ of exact exchange, and HISS is a double range-separated hybrid. Each site is an O that was chosen at random, apart from its cell's others. \"HSE06, relaxed\" is no single point, but has each structure converged again in HSE06. At each charge DFT relaxed starting structures about the site. Where a first round of those gave a form of the wanted sort, with an even number of electrons, a learned potential proposed more. The lowest form of that sort was taken, which needn't be the lowest in the cell. Where hops were searched, it then settled, step by step, into any lower minimum that it reaches with its charge kept, either over less than 0.2 eV or, if that minimum is no hop away, by a way no higher than its lowest hop. The film wasn't annealed about it. At +1 it's the ion Cl⁻ at the chosen O's site, or within 2.5 Å of it. At −1, r²SCAN searched for a form that traps two further electrons on metals, of which one lies within 4.2 Å of that site or of the ion. Where there is none, or the level (+1/−1) lies over the conduction edge, it's a shallow donor as far as this search shows, and any such trap is at most metastable. Its starts had the ion at or beside its site, so that form and level are for an ion that has had no time to diffuse away. Parting into a neutral vacancy and a distant ion is often lower, and is estimated apart, where both were calculated. That adds the vacancy's formation energy to that of the added ion that is its cell's lowest in r²SCAN, with no interaction or barrier. Charge 0 wasn't searched, since all three traps of one electron that we tested gave it to the band in a larger cell. A formation energy has the Fermi level at the same method's conduction edge, counts Cl from ½Cl₂ and O from ½O₂ at rest, and has Kumagai and Oba's correction for a charge's images. A level (q/q′) is the Fermi level at which those charges' lowest forms tie. Unless they say otherwise, levels are counted from the same method's conduction edge in the perfect cell, with its atoms at rest, so a positive one is in the band. The valence edge is that cell's highest filled level, and a level under it means that the holes would rather be in the band. Two charges' forms may lie at different places, and what is calculated from both then includes the energy of that move. A site that has no such form, as one that traps nothing, has no value. Two sites that lead to one form count once. The methods share their sites, so they can agree on a difference that is only the sites' scatter. At 30 sites of ten such defects in three compositions, r²SCAN's search was repeated with up to twice the starts and other random shakes. Of their 55 forms, 51 kept their energy within 0.05 eV. The other four differed by 0.3 to 0.5 eV (20 to 35% of r²SCAN's mean gap), two each way, so a search can miss a lower form. The two that fell were among the five traps beside F or Cl, so the level (+1/−1) may well be too high, there by 0.15 eV. In cells four times as large, relaxed again in r²SCAN at the lower cutoff and with no new search, 55 formation energies moved by 0.13 eV, and 39 levels by 0.12 (root mean squares; both about 9% of that gap). Those of charged added O, of two holes and of two trapped electrons moved by up to 0.5. At the same structures, 16 r²SCAN levels differed in VASP by 0.04 eV, and 47 formation energies by 0.08 (root mean squares; 3 and 6% of that gap). At 15 sites this defect's formation energy at +1 was higher there, by 0.13 eV (9%) on average, for a reason that we haven't traced. From each method's conduction edge, 27 two-electron levels of added O, and of N, F or Cl in an O's place, lay on average 0.60 eV higher in r²SCAN than in the RPA with G₀W₀'s edge, and 0.42 higher in HSE06 (20 and 14% of G₀W₀'s gap). DD-PBE0's and HISS's differed from the RPA's by 2 and 4% of it (root mean squares). No energy or level of this defect in an amorphous film was compared with a measurement, so those and their trends with composition are unchecked. In crystals, the enthalpies of making ZnCl₂, GaCl₃ and InCl₃ from their metals' oxides and Cl₂, with O₂ given off, were compared with measured ones, at 298 K and with r²SCAN's harmonic modes. HSE06's were 0.06 eV off for each Cl (a root mean square; 25% of these small enthalpies), within our bar of 0.2 eV, r²SCAN's 28%, DD-PBE0's 24% and HISS's 9%. HSE06's changes between metals were off by 12% of the measured changes, within our bar of 50%. None has dispersion, which would lower these open crystals, so errors may cancel there. HSE06's gap of amorphous InGaZnO₄ is 21% under measured ones, and DD-PBE0's and HISS's are 8 to 9% over."], "members": [{"member": "In:Ga:Zn = 3:1:1, cooled at 10 K/ps", "note": "Over 5 of 8 sites, with a standard error of about 0.17. It leaves out the 3 at which r²SCAN found no trap. At 4 of the 5 the trap is shallow in r²SCAN, and a larger cell may not hold it. Hops were searched at 8 sites, which lets a form settle lower.", "r²SCAN": 1.24, "HSE06": 1.13, "DD-PBE0": 0.81, "HISS": 0.95, "HSE06, relaxed": 1.09}, {"member": "In:Ga:Zn = 3:2:1, cooled at 10 K/ps", "note": "Over 8 of 8 sites, with a standard error of about 0.10. At 5 of the 8 the trap is shallow in r²SCAN, and a larger cell may not hold it. Hops were searched at 8 sites, which lets a form settle lower.", "r²SCAN": 1.16, "HSE06": 1.0, "DD-PBE0": 0.65, "HISS": 0.75, "HSE06, relaxed": 0.95}], "agreement": {"margin": 0.24, "all methods": {"on_each_member's_sign": {"agree": 2, "disagree": 0}, "on_each_pair's_order": {"agree": 0, "disagree": 0, "too_close_to_tell": 1}}, "HSE06 against r²SCAN": {"on_each_member's_sign": {"agree": 2, "disagree": 0}, "on_each_pair's_order": {"agree": 0, "disagree": 0, "too_close_to_tell": 1}, "mean_difference": -0.135, "mean_absolute_difference_as_percent_of_the_mean_size": 11.2, "mean_absolute_difference_in_changes_between_members_as_percent_of_their_mean_size": null}, "DD-PBE0 against r²SCAN": {"on_each_member's_sign": {"agree": 2, "disagree": 0}, "on_each_pair's_order": {"agree": 0, "disagree": 0, "too_close_to_tell": 1}, "mean_difference": -0.47, "mean_absolute_difference_as_percent_of_the_mean_size": 39.2, "mean_absolute_difference_in_changes_between_members_as_percent_of_their_mean_size": null}, "HISS against r²SCAN": {"on_each_member's_sign": {"agree": 2, "disagree": 0}, "on_each_pair's_order": {"agree": 0, "disagree": 0, "too_close_to_tell": 1}, "mean_difference": -0.35, "mean_absolute_difference_as_percent_of_the_mean_size": 29.2, "mean_absolute_difference_in_changes_between_members_as_percent_of_their_mean_size": null}, "HSE06, relaxed against r²SCAN": {"on_each_member's_sign": {"agree": 2, "disagree": 0}, "on_each_pair's_order": {"agree": 0, "disagree": 0, "too_close_to_tell": 1}, "mean_difference": -0.18, "mean_absolute_difference_as_percent_of_the_mean_size": 15.0, "mean_absolute_difference_in_changes_between_members_as_percent_of_their_mean_size": null}}}, {"quantity": "the mean over sites of the formation energy at charge +1, in eV", "methods_and_checks": ["Plane-wave PAW DFT in our DFT code, in periodic amorphous cells of about 72 metal atoms that a learned potential quenched and r²SCAN relaxed. r²SCAN found the structures, and the hybrids are single points there. DD-PBE0 has 1/ε∞ of exact exchange, and HISS is a double range-separated hybrid. Each site is an O that was chosen at random, apart from its cell's others. \"HSE06, relaxed\" is no single point, but has each structure converged again in HSE06. At each charge DFT relaxed starting structures about the site. Where a first round of those gave a form of the wanted sort, with an even number of electrons, a learned potential proposed more. The lowest form of that sort was taken, which needn't be the lowest in the cell. Where hops were searched, it then settled, step by step, into any lower minimum that it reaches with its charge kept, either over less than 0.2 eV or, if that minimum is no hop away, by a way no higher than its lowest hop. The film wasn't annealed about it. At +1 it's the ion Cl⁻ at the chosen O's site, or within 2.5 Å of it. At −1, r²SCAN searched for a form that traps two further electrons on metals, of which one lies within 4.2 Å of that site or of the ion. Where there is none, or the level (+1/−1) lies over the conduction edge, it's a shallow donor as far as this search shows, and any such trap is at most metastable. Its starts had the ion at or beside its site, so that form and level are for an ion that has had no time to diffuse away. Parting into a neutral vacancy and a distant ion is often lower, and is estimated apart, where both were calculated. That adds the vacancy's formation energy to that of the added ion that is its cell's lowest in r²SCAN, with no interaction or barrier. Charge 0 wasn't searched, since all three traps of one electron that we tested gave it to the band in a larger cell. A formation energy has the Fermi level at the same method's conduction edge, counts Cl from ½Cl₂ and O from ½O₂ at rest, and has Kumagai and Oba's correction for a charge's images. A level (q/q′) is the Fermi level at which those charges' lowest forms tie. Unless they say otherwise, levels are counted from the same method's conduction edge in the perfect cell, with its atoms at rest, so a positive one is in the band. The valence edge is that cell's highest filled level, and a level under it means that the holes would rather be in the band. Two charges' forms may lie at different places, and what is calculated from both then includes the energy of that move. A site that has no such form, as one that traps nothing, has no value. Two sites that lead to one form count once. The methods share their sites, so they can agree on a difference that is only the sites' scatter. At 30 sites of ten such defects in three compositions, r²SCAN's search was repeated with up to twice the starts and other random shakes. Of their 55 forms, 51 kept their energy within 0.05 eV. The other four differed by 0.3 to 0.5 eV (20 to 35% of r²SCAN's mean gap), two each way, so a search can miss a lower form. The two that fell were among the five traps beside F or Cl, so the level (+1/−1) may well be too high, there by 0.15 eV. In cells four times as large, relaxed again in r²SCAN at the lower cutoff and with no new search, 55 formation energies moved by 0.13 eV, and 39 levels by 0.12 (root mean squares; both about 9% of that gap). Those of charged added O, of two holes and of two trapped electrons moved by up to 0.5. At the same structures, 16 r²SCAN levels differed in VASP by 0.04 eV, and 47 formation energies by 0.08 (root mean squares; 3 and 6% of that gap). At 15 sites this defect's formation energy at +1 was higher there, by 0.13 eV (9%) on average, for a reason that we haven't traced. From each method's conduction edge, 27 two-electron levels of added O, and of N, F or Cl in an O's place, lay on average 0.60 eV higher in r²SCAN than in the RPA with G₀W₀'s edge, and 0.42 higher in HSE06 (20 and 14% of G₀W₀'s gap). DD-PBE0's and HISS's differed from the RPA's by 2 and 4% of it (root mean squares). No energy or level of this defect in an amorphous film was compared with a measurement, so those and their trends with composition are unchecked. In crystals, the enthalpies of making ZnCl₂, GaCl₃ and InCl₃ from their metals' oxides and Cl₂, with O₂ given off, were compared with measured ones, at 298 K and with r²SCAN's harmonic modes. HSE06's were 0.06 eV off for each Cl (a root mean square; 25% of these small enthalpies), within our bar of 0.2 eV, r²SCAN's 28%, DD-PBE0's 24% and HISS's 9%. HSE06's changes between metals were off by 12% of the measured changes, within our bar of 50%. None has dispersion, which would lower these open crystals, so errors may cancel there. HSE06's gap of amorphous InGaZnO₄ is 21% under measured ones, and DD-PBE0's and HISS's are 8 to 9% over."], "members": [{"member": "In:Ga:Zn = 3:1:1, cooled at 10 K/ps", "note": "Over 8 of 8 sites, with a standard error of about 0.25. At 3 of the 8 sites r²SCAN found no trap for further electrons at the defect. Hops were searched at 8 sites, which lets a form settle lower.", "r²SCAN": 1.06, "HSE06": 1.27, "DD-PBE0": 1.6, "HISS": 1.65, "HSE06, relaxed": 1.31}, {"member": "In:Ga:Zn = 3:2:1, cooled at 10 K/ps", "note": "Over 8 of 8 sites, with a standard error of about 0.19. Hops were searched at 8 sites, which lets a form settle lower.", "r²SCAN": 1.43, "HSE06": 1.65, "DD-PBE0": 1.99, "HISS": 1.99, "HSE06, relaxed": 1.7}], "agreement": {"margin": 0.36, "all methods": {"on_each_member's_sign": {"agree": 2, "disagree": 0}, "on_each_pair's_order": {"agree": 0, "disagree": 0, "too_close_to_tell": 1}}, "HSE06 against r²SCAN": {"on_each_member's_sign": {"agree": 2, "disagree": 0}, "on_each_pair's_order": {"agree": 1, "disagree": 0}, "mean_difference": 0.215, "mean_absolute_difference_as_percent_of_the_mean_size": 17.3, "mean_absolute_difference_in_changes_between_members_as_percent_of_their_mean_size": 2.7}, "DD-PBE0 against r²SCAN": {"on_each_member's_sign": {"agree": 2, "disagree": 0}, "on_each_pair's_order": {"agree": 1, "disagree": 0}, "mean_difference": 0.55, "mean_absolute_difference_as_percent_of_the_mean_size": 44.2, "mean_absolute_difference_in_changes_between_members_as_percent_of_their_mean_size": 5.4}, "HISS against r²SCAN": {"on_each_member's_sign": {"agree": 2, "disagree": 0}, "on_each_pair's_order": {"agree": 0, "disagree": 0, "too_close_to_tell": 1}, "mean_difference": 0.575, "mean_absolute_difference_as_percent_of_the_mean_size": 46.2, "mean_absolute_difference_in_changes_between_members_as_percent_of_their_mean_size": 8.1}, "HSE06, relaxed against r²SCAN": {"on_each_member's_sign": {"agree": 2, "disagree": 0}, "on_each_pair's_order": {"agree": 1, "disagree": 0}, "mean_difference": 0.26, "mean_absolute_difference_as_percent_of_the_mean_size": 20.9, "mean_absolute_difference_in_changes_between_members_as_percent_of_their_mean_size": 5.4}}}, {"quantity": "the mean over sites of the formation energy at charge −1, in eV", "methods_and_checks": ["Plane-wave PAW DFT in our DFT code, in periodic amorphous cells of about 72 metal atoms that a learned potential quenched and r²SCAN relaxed. r²SCAN found the structures, and the hybrids are single points there. DD-PBE0 has 1/ε∞ of exact exchange, and HISS is a double range-separated hybrid. Each site is an O that was chosen at random, apart from its cell's others. \"HSE06, relaxed\" is no single point, but has each structure converged again in HSE06. At each charge DFT relaxed starting structures about the site. Where a first round of those gave a form of the wanted sort, with an even number of electrons, a learned potential proposed more. The lowest form of that sort was taken, which needn't be the lowest in the cell. Where hops were searched, it then settled, step by step, into any lower minimum that it reaches with its charge kept, either over less than 0.2 eV or, if that minimum is no hop away, by a way no higher than its lowest hop. The film wasn't annealed about it. At +1 it's the ion Cl⁻ at the chosen O's site, or within 2.5 Å of it. At −1, r²SCAN searched for a form that traps two further electrons on metals, of which one lies within 4.2 Å of that site or of the ion. Where there is none, or the level (+1/−1) lies over the conduction edge, it's a shallow donor as far as this search shows, and any such trap is at most metastable. Its starts had the ion at or beside its site, so that form and level are for an ion that has had no time to diffuse away. Parting into a neutral vacancy and a distant ion is often lower, and is estimated apart, where both were calculated. That adds the vacancy's formation energy to that of the added ion that is its cell's lowest in r²SCAN, with no interaction or barrier. Charge 0 wasn't searched, since all three traps of one electron that we tested gave it to the band in a larger cell. A formation energy has the Fermi level at the same method's conduction edge, counts Cl from ½Cl₂ and O from ½O₂ at rest, and has Kumagai and Oba's correction for a charge's images. A level (q/q′) is the Fermi level at which those charges' lowest forms tie. Unless they say otherwise, levels are counted from the same method's conduction edge in the perfect cell, with its atoms at rest, so a positive one is in the band. The valence edge is that cell's highest filled level, and a level under it means that the holes would rather be in the band. Two charges' forms may lie at different places, and what is calculated from both then includes the energy of that move. A site that has no such form, as one that traps nothing, has no value. Two sites that lead to one form count once. The methods share their sites, so they can agree on a difference that is only the sites' scatter. At 30 sites of ten such defects in three compositions, r²SCAN's search was repeated with up to twice the starts and other random shakes. Of their 55 forms, 51 kept their energy within 0.05 eV. The other four differed by 0.3 to 0.5 eV (20 to 35% of r²SCAN's mean gap), two each way, so a search can miss a lower form. The two that fell were among the five traps beside F or Cl, so the level (+1/−1) may well be too high, there by 0.15 eV. In cells four times as large, relaxed again in r²SCAN at the lower cutoff and with no new search, 55 formation energies moved by 0.13 eV, and 39 levels by 0.12 (root mean squares; both about 9% of that gap). Those of charged added O, of two holes and of two trapped electrons moved by up to 0.5. At the same structures, 16 r²SCAN levels differed in VASP by 0.04 eV, and 47 formation energies by 0.08 (root mean squares; 3 and 6% of that gap). At 15 sites this defect's formation energy at +1 was higher there, by 0.13 eV (9%) on average, for a reason that we haven't traced. From each method's conduction edge, 27 two-electron levels of added O, and of N, F or Cl in an O's place, lay on average 0.60 eV higher in r²SCAN than in the RPA with G₀W₀'s edge, and 0.42 higher in HSE06 (20 and 14% of G₀W₀'s gap). DD-PBE0's and HISS's differed from the RPA's by 2 and 4% of it (root mean squares). No energy or level of this defect in an amorphous film was compared with a measurement, so those and their trends with composition are unchecked. In crystals, the enthalpies of making ZnCl₂, GaCl₃ and InCl₃ from their metals' oxides and Cl₂, with O₂ given off, were compared with measured ones, at 298 K and with r²SCAN's harmonic modes. HSE06's were 0.06 eV off for each Cl (a root mean square; 25% of these small enthalpies), within our bar of 0.2 eV, r²SCAN's 28%, DD-PBE0's 24% and HISS's 9%. HSE06's changes between metals were off by 12% of the measured changes, within our bar of 50%. None has dispersion, which would lower these open crystals, so errors may cancel there. HSE06's gap of amorphous InGaZnO₄ is 21% under measured ones, and DD-PBE0's and HISS's are 8 to 9% over."], "members": [{"member": "In:Ga:Zn = 3:1:1, cooled at 10 K/ps", "note": "Over 5 of 8 sites, with a standard error of about 0.38. Those that have it needn't be typical. At 3 of the 8 sites r²SCAN found no trap for further electrons at the defect. At 4 of the 5 the trap is shallow in r²SCAN, and a larger cell may not hold it. Hops were searched at 8 sites, which lets a form settle lower.", "r²SCAN": 3.34, "HSE06": 3.3, "DD-PBE0": 2.97, "HISS": 3.22, "HSE06, relaxed": 3.25}, {"member": "In:Ga:Zn = 3:2:1, cooled at 10 K/ps", "note": "Over 8 of 8 sites, with a standard error of about 0.27. At 5 of the 8 the trap is shallow in r²SCAN, and a larger cell may not hold it. Hops were searched at 8 sites, which lets a form settle lower.", "r²SCAN": 3.74, "HSE06": 3.65, "DD-PBE0": 3.28, "HISS": 3.49, "HSE06, relaxed": 3.6}], "agreement": {"margin": 0.54, "all methods": {"on_each_member's_sign": {"agree": 2, "disagree": 0}, "on_each_pair's_order": {"agree": 0, "disagree": 0, "too_close_to_tell": 1}}, "HSE06 against r²SCAN": {"on_each_member's_sign": {"agree": 2, "disagree": 0}, "on_each_pair's_order": {"agree": 0, "disagree": 0, "too_close_to_tell": 1}, "mean_difference": -0.065, "mean_absolute_difference_as_percent_of_the_mean_size": 1.8, "mean_absolute_difference_in_changes_between_members_as_percent_of_their_mean_size": null}, "DD-PBE0 against r²SCAN": {"on_each_member's_sign": {"agree": 2, "disagree": 0}, "on_each_pair's_order": {"agree": 0, "disagree": 0, "too_close_to_tell": 1}, "mean_difference": -0.415, "mean_absolute_difference_as_percent_of_the_mean_size": 11.7, "mean_absolute_difference_in_changes_between_members_as_percent_of_their_mean_size": null}, "HISS against r²SCAN": {"on_each_member's_sign": {"agree": 2, "disagree": 0}, "on_each_pair's_order": {"agree": 0, "disagree": 0, "too_close_to_tell": 1}, "mean_difference": -0.185, "mean_absolute_difference_as_percent_of_the_mean_size": 5.2, "mean_absolute_difference_in_changes_between_members_as_percent_of_their_mean_size": null}, "HSE06, relaxed against r²SCAN": {"on_each_member's_sign": {"agree": 2, "disagree": 0}, "on_each_pair's_order": {"agree": 0, "disagree": 0, "too_close_to_tell": 1}, "mean_difference": -0.115, "mean_absolute_difference_as_percent_of_the_mean_size": 3.2, "mean_absolute_difference_in_changes_between_members_as_percent_of_their_mean_size": null}}}, {"quantity": "the mean over sites of the Fermi level at which the ion at charge +1 would take two electrons and part into a neutral vacancy and a distant ion, from the conduction edge, in eV", "methods_and_checks": ["Plane-wave PAW DFT in our DFT code, in periodic amorphous cells of about 72 metal atoms that a learned potential quenched and r²SCAN relaxed. r²SCAN found the structures, and the hybrids are single points there. DD-PBE0 has 1/ε∞ of exact exchange, and HISS is a double range-separated hybrid. Each site is an O that was chosen at random, apart from its cell's others. \"HSE06, relaxed\" is no single point, but has each structure converged again in HSE06. At each charge DFT relaxed starting structures about the site. Where a first round of those gave a form of the wanted sort, with an even number of electrons, a learned potential proposed more. The lowest form of that sort was taken, which needn't be the lowest in the cell. Where hops were searched, it then settled, step by step, into any lower minimum that it reaches with its charge kept, either over less than 0.2 eV or, if that minimum is no hop away, by a way no higher than its lowest hop. The film wasn't annealed about it. At +1 it's the ion Cl⁻ at the chosen O's site, or within 2.5 Å of it. At −1, r²SCAN searched for a form that traps two further electrons on metals, of which one lies within 4.2 Å of that site or of the ion. Where there is none, or the level (+1/−1) lies over the conduction edge, it's a shallow donor as far as this search shows, and any such trap is at most metastable. Its starts had the ion at or beside its site, so that form and level are for an ion that has had no time to diffuse away. Parting into a neutral vacancy and a distant ion is often lower, and is estimated apart, where both were calculated. That adds the vacancy's formation energy to that of the added ion that is its cell's lowest in r²SCAN, with no interaction or barrier. Charge 0 wasn't searched, since all three traps of one electron that we tested gave it to the band in a larger cell. A formation energy has the Fermi level at the same method's conduction edge, counts Cl from ½Cl₂ and O from ½O₂ at rest, and has Kumagai and Oba's correction for a charge's images. A level (q/q′) is the Fermi level at which those charges' lowest forms tie. Unless they say otherwise, levels are counted from the same method's conduction edge in the perfect cell, with its atoms at rest, so a positive one is in the band. The valence edge is that cell's highest filled level, and a level under it means that the holes would rather be in the band. Two charges' forms may lie at different places, and what is calculated from both then includes the energy of that move. A site that has no such form, as one that traps nothing, has no value. Two sites that lead to one form count once. The methods share their sites, so they can agree on a difference that is only the sites' scatter. At 30 sites of ten such defects in three compositions, r²SCAN's search was repeated with up to twice the starts and other random shakes. Of their 55 forms, 51 kept their energy within 0.05 eV. The other four differed by 0.3 to 0.5 eV (20 to 35% of r²SCAN's mean gap), two each way, so a search can miss a lower form. The two that fell were among the five traps beside F or Cl, so the level (+1/−1) may well be too high, there by 0.15 eV. In cells four times as large, relaxed again in r²SCAN at the lower cutoff and with no new search, 55 formation energies moved by 0.13 eV, and 39 levels by 0.12 (root mean squares; both about 9% of that gap). Those of charged added O, of two holes and of two trapped electrons moved by up to 0.5. At the same structures, 16 r²SCAN levels differed in VASP by 0.04 eV, and 47 formation energies by 0.08 (root mean squares; 3 and 6% of that gap). At 15 sites this defect's formation energy at +1 was higher there, by 0.13 eV (9%) on average, for a reason that we haven't traced. From each method's conduction edge, 27 two-electron levels of added O, and of N, F or Cl in an O's place, lay on average 0.60 eV higher in r²SCAN than in the RPA with G₀W₀'s edge, and 0.42 higher in HSE06 (20 and 14% of G₀W₀'s gap). DD-PBE0's and HISS's differed from the RPA's by 2 and 4% of it (root mean squares). No energy or level of this defect in an amorphous film was compared with a measurement, so those and their trends with composition are unchecked. In crystals, the enthalpies of making ZnCl₂, GaCl₃ and InCl₃ from their metals' oxides and Cl₂, with O₂ given off, were compared with measured ones, at 298 K and with r²SCAN's harmonic modes. HSE06's were 0.06 eV off for each Cl (a root mean square; 25% of these small enthalpies), within our bar of 0.2 eV, r²SCAN's 28%, DD-PBE0's 24% and HISS's 9%. HSE06's changes between metals were off by 12% of the measured changes, within our bar of 50%. None has dispersion, which would lower these open crystals, so errors may cancel there. HSE06's gap of amorphous InGaZnO₄ is 21% under measured ones, and DD-PBE0's and HISS's are 8 to 9% over."], "members": [{"member": "In:Ga:Zn = 3:1:1, cooled at 10 K/ps", "note": "Over 8 of 8 sites, with a standard error of about 0.12. At 2 of the 8 the vacancy is shallow in r²SCAN. Hops were searched at 8 sites, which lets a form settle lower.", "r²SCAN": 0.95, "HSE06": 0.79, "DD-PBE0": 0.46, "HISS": 0.51, "HSE06, relaxed": 0.74}, {"member": "In:Ga:Zn = 3:2:1, cooled at 10 K/ps", "note": "Over 8 of 8 sites, with a standard error of about 0.11. At 1 of the 8 the vacancy is shallow in r²SCAN. Hops were searched at 8 sites, which lets a form settle lower.", "r²SCAN": 0.87, "HSE06": 0.73, "DD-PBE0": 0.38, "HISS": 0.5, "HSE06, relaxed": 0.67}], "agreement": {"margin": 0.17, "all methods": {"on_each_member's_sign": {"agree": 2, "disagree": 0}, "on_each_pair's_order": {"agree": 0, "disagree": 0, "too_close_to_tell": 1}}, "HSE06 against r²SCAN": {"on_each_member's_sign": {"agree": 2, "disagree": 0}, "on_each_pair's_order": {"agree": 0, "disagree": 0, "too_close_to_tell": 1}, "mean_difference": -0.15, "mean_absolute_difference_as_percent_of_the_mean_size": 16.5, "mean_absolute_difference_in_changes_between_members_as_percent_of_their_mean_size": null}, "DD-PBE0 against r²SCAN": {"on_each_member's_sign": {"agree": 2, "disagree": 0}, "on_each_pair's_order": {"agree": 0, "disagree": 0, "too_close_to_tell": 1}, "mean_difference": -0.49, "mean_absolute_difference_as_percent_of_the_mean_size": 53.8, "mean_absolute_difference_in_changes_between_members_as_percent_of_their_mean_size": null}, "HISS against r²SCAN": {"on_each_member's_sign": {"agree": 2, "disagree": 0}, "on_each_pair's_order": {"agree": 0, "disagree": 0, "too_close_to_tell": 1}, "mean_difference": -0.405, "mean_absolute_difference_as_percent_of_the_mean_size": 44.5, "mean_absolute_difference_in_changes_between_members_as_percent_of_their_mean_size": null}, "HSE06, relaxed against r²SCAN": {"on_each_member's_sign": {"agree": 2, "disagree": 0}, "on_each_pair's_order": {"agree": 0, "disagree": 0, "too_close_to_tell": 1}, "mean_difference": -0.205, "mean_absolute_difference_as_percent_of_the_mean_size": 22.5, "mean_absolute_difference_in_changes_between_members_as_percent_of_their_mean_size": null}}}, {"quantity": "the mean over sites of the energy of filling the same site's vacancy from ½Cl₂, from charge 0 to +1, with electrons at the conduction edge, in eV", "methods_and_checks": ["Plane-wave PAW DFT in our DFT code, in periodic amorphous cells of about 72 metal atoms that a learned potential quenched and r²SCAN relaxed. r²SCAN found the structures, and the hybrids are single points there. DD-PBE0 has 1/ε∞ of exact exchange, and HISS is a double range-separated hybrid. Each site is an O that was chosen at random, apart from its cell's others. \"HSE06, relaxed\" is no single point, but has each structure converged again in HSE06. At each charge DFT relaxed starting structures about the site. Where a first round of those gave a form of the wanted sort, with an even number of electrons, a learned potential proposed more. The lowest form of that sort was taken, which needn't be the lowest in the cell. Where hops were searched, it then settled, step by step, into any lower minimum that it reaches with its charge kept, either over less than 0.2 eV or, if that minimum is no hop away, by a way no higher than its lowest hop. The film wasn't annealed about it. At +1 it's the ion Cl⁻ at the chosen O's site, or within 2.5 Å of it. At −1, r²SCAN searched for a form that traps two further electrons on metals, of which one lies within 4.2 Å of that site or of the ion. Where there is none, or the level (+1/−1) lies over the conduction edge, it's a shallow donor as far as this search shows, and any such trap is at most metastable. Its starts had the ion at or beside its site, so that form and level are for an ion that has had no time to diffuse away. Parting into a neutral vacancy and a distant ion is often lower, and is estimated apart, where both were calculated. That adds the vacancy's formation energy to that of the added ion that is its cell's lowest in r²SCAN, with no interaction or barrier. Charge 0 wasn't searched, since all three traps of one electron that we tested gave it to the band in a larger cell. A formation energy has the Fermi level at the same method's conduction edge, counts Cl from ½Cl₂ and O from ½O₂ at rest, and has Kumagai and Oba's correction for a charge's images. A level (q/q′) is the Fermi level at which those charges' lowest forms tie. Unless they say otherwise, levels are counted from the same method's conduction edge in the perfect cell, with its atoms at rest, so a positive one is in the band. The valence edge is that cell's highest filled level, and a level under it means that the holes would rather be in the band. Two charges' forms may lie at different places, and what is calculated from both then includes the energy of that move. A site that has no such form, as one that traps nothing, has no value. Two sites that lead to one form count once. The methods share their sites, so they can agree on a difference that is only the sites' scatter. At 30 sites of ten such defects in three compositions, r²SCAN's search was repeated with up to twice the starts and other random shakes. Of their 55 forms, 51 kept their energy within 0.05 eV. The other four differed by 0.3 to 0.5 eV (20 to 35% of r²SCAN's mean gap), two each way, so a search can miss a lower form. The two that fell were among the five traps beside F or Cl, so the level (+1/−1) may well be too high, there by 0.15 eV. In cells four times as large, relaxed again in r²SCAN at the lower cutoff and with no new search, 55 formation energies moved by 0.13 eV, and 39 levels by 0.12 (root mean squares; both about 9% of that gap). Those of charged added O, of two holes and of two trapped electrons moved by up to 0.5. At the same structures, 16 r²SCAN levels differed in VASP by 0.04 eV, and 47 formation energies by 0.08 (root mean squares; 3 and 6% of that gap). At 15 sites this defect's formation energy at +1 was higher there, by 0.13 eV (9%) on average, for a reason that we haven't traced. From each method's conduction edge, 27 two-electron levels of added O, and of N, F or Cl in an O's place, lay on average 0.60 eV higher in r²SCAN than in the RPA with G₀W₀'s edge, and 0.42 higher in HSE06 (20 and 14% of G₀W₀'s gap). DD-PBE0's and HISS's differed from the RPA's by 2 and 4% of it (root mean squares). No energy or level of this defect in an amorphous film was compared with a measurement, so those and their trends with composition are unchecked. In crystals, the enthalpies of making ZnCl₂, GaCl₃ and InCl₃ from their metals' oxides and Cl₂, with O₂ given off, were compared with measured ones, at 298 K and with r²SCAN's harmonic modes. HSE06's were 0.06 eV off for each Cl (a root mean square; 25% of these small enthalpies), within our bar of 0.2 eV, r²SCAN's 28%, DD-PBE0's 24% and HISS's 9%. HSE06's changes between metals were off by 12% of the measured changes, within our bar of 50%. None has dispersion, which would lower these open crystals, so errors may cancel there. HSE06's gap of amorphous InGaZnO₄ is 21% under measured ones, and DD-PBE0's and HISS's are 8 to 9% over."], "members": [{"member": "In:Ga:Zn = 3:1:1, cooled at 10 K/ps", "note": "Over 8 of 8 sites, with a standard error of about 0.20. Hops were searched at 8 sites, which lets a form settle lower.", "r²SCAN": -2.54, "HSE06": -2.08, "DD-PBE0": -1.79, "HISS": -2.11, "HSE06, relaxed": -2.03}, {"member": "In:Ga:Zn = 3:2:1, cooled at 10 K/ps", "note": "Over 7 of 8 sites, with a standard error of about 0.25. Hops were searched at 8 sites, which lets a form settle lower.", "r²SCAN": -2.42, "HSE06": -2.02, "DD-PBE0": -1.73, "HISS": -2.14, "HSE06, relaxed": -1.96}], "agreement": {"margin": 0.35, "all methods": {"on_each_member's_sign": {"agree": 2, "disagree": 0}, "on_each_pair's_order": {"agree": 0, "disagree": 0, "too_close_to_tell": 1}}, "HSE06 against r²SCAN": {"on_each_member's_sign": {"agree": 2, "disagree": 0}, "on_each_pair's_order": {"agree": 0, "disagree": 0, "too_close_to_tell": 1}, "mean_difference": 0.43, "mean_absolute_difference_as_percent_of_the_mean_size": 17.3, "mean_absolute_difference_in_changes_between_members_as_percent_of_their_mean_size": null}, "DD-PBE0 against r²SCAN": {"on_each_member's_sign": {"agree": 2, "disagree": 0}, "on_each_pair's_order": {"agree": 0, "disagree": 0, "too_close_to_tell": 1}, "mean_difference": 0.72, "mean_absolute_difference_as_percent_of_the_mean_size": 29.0, "mean_absolute_difference_in_changes_between_members_as_percent_of_their_mean_size": null}, "HISS against r²SCAN": {"on_each_member's_sign": {"agree": 2, "disagree": 0}, "on_each_pair's_order": {"agree": 0, "disagree": 0, "too_close_to_tell": 1}, "mean_difference": 0.355, "mean_absolute_difference_as_percent_of_the_mean_size": 14.3, "mean_absolute_difference_in_changes_between_members_as_percent_of_their_mean_size": null}, "HSE06, relaxed against r²SCAN": {"on_each_member's_sign": {"agree": 2, "disagree": 0}, "on_each_pair's_order": {"agree": 0, "disagree": 0, "too_close_to_tell": 1}, "mean_difference": 0.485, "mean_absolute_difference_as_percent_of_the_mean_size": 19.6, "mean_absolute_difference_in_changes_between_members_as_percent_of_their_mean_size": null}}}, {"quantity": "the mean over sites of the energy of filling the same site's vacancy from ½Cl₂, from charge +2 to +1, with electrons at the conduction edge, in eV", "methods_and_checks": ["Plane-wave PAW DFT in our DFT code, in periodic amorphous cells of about 72 metal atoms that a learned potential quenched and r²SCAN relaxed. r²SCAN found the structures, and the hybrids are single points there. DD-PBE0 has 1/ε∞ of exact exchange, and HISS is a double range-separated hybrid. Each site is an O that was chosen at random, apart from its cell's others. \"HSE06, relaxed\" is no single point, but has each structure converged again in HSE06. At each charge DFT relaxed starting structures about the site. Where a first round of those gave a form of the wanted sort, with an even number of electrons, a learned potential proposed more. The lowest form of that sort was taken, which needn't be the lowest in the cell. Where hops were searched, it then settled, step by step, into any lower minimum that it reaches with its charge kept, either over less than 0.2 eV or, if that minimum is no hop away, by a way no higher than its lowest hop. The film wasn't annealed about it. At +1 it's the ion Cl⁻ at the chosen O's site, or within 2.5 Å of it. At −1, r²SCAN searched for a form that traps two further electrons on metals, of which one lies within 4.2 Å of that site or of the ion. Where there is none, or the level (+1/−1) lies over the conduction edge, it's a shallow donor as far as this search shows, and any such trap is at most metastable. Its starts had the ion at or beside its site, so that form and level are for an ion that has had no time to diffuse away. Parting into a neutral vacancy and a distant ion is often lower, and is estimated apart, where both were calculated. That adds the vacancy's formation energy to that of the added ion that is its cell's lowest in r²SCAN, with no interaction or barrier. Charge 0 wasn't searched, since all three traps of one electron that we tested gave it to the band in a larger cell. A formation energy has the Fermi level at the same method's conduction edge, counts Cl from ½Cl₂ and O from ½O₂ at rest, and has Kumagai and Oba's correction for a charge's images. A level (q/q′) is the Fermi level at which those charges' lowest forms tie. Unless they say otherwise, levels are counted from the same method's conduction edge in the perfect cell, with its atoms at rest, so a positive one is in the band. The valence edge is that cell's highest filled level, and a level under it means that the holes would rather be in the band. Two charges' forms may lie at different places, and what is calculated from both then includes the energy of that move. A site that has no such form, as one that traps nothing, has no value. Two sites that lead to one form count once. The methods share their sites, so they can agree on a difference that is only the sites' scatter. At 30 sites of ten such defects in three compositions, r²SCAN's search was repeated with up to twice the starts and other random shakes. Of their 55 forms, 51 kept their energy within 0.05 eV. The other four differed by 0.3 to 0.5 eV (20 to 35% of r²SCAN's mean gap), two each way, so a search can miss a lower form. The two that fell were among the five traps beside F or Cl, so the level (+1/−1) may well be too high, there by 0.15 eV. In cells four times as large, relaxed again in r²SCAN at the lower cutoff and with no new search, 55 formation energies moved by 0.13 eV, and 39 levels by 0.12 (root mean squares; both about 9% of that gap). Those of charged added O, of two holes and of two trapped electrons moved by up to 0.5. At the same structures, 16 r²SCAN levels differed in VASP by 0.04 eV, and 47 formation energies by 0.08 (root mean squares; 3 and 6% of that gap). At 15 sites this defect's formation energy at +1 was higher there, by 0.13 eV (9%) on average, for a reason that we haven't traced. From each method's conduction edge, 27 two-electron levels of added O, and of N, F or Cl in an O's place, lay on average 0.60 eV higher in r²SCAN than in the RPA with G₀W₀'s edge, and 0.42 higher in HSE06 (20 and 14% of G₀W₀'s gap). DD-PBE0's and HISS's differed from the RPA's by 2 and 4% of it (root mean squares). No energy or level of this defect in an amorphous film was compared with a measurement, so those and their trends with composition are unchecked. In crystals, the enthalpies of making ZnCl₂, GaCl₃ and InCl₃ from their metals' oxides and Cl₂, with O₂ given off, were compared with measured ones, at 298 K and with r²SCAN's harmonic modes. HSE06's were 0.06 eV off for each Cl (a root mean square; 25% of these small enthalpies), within our bar of 0.2 eV, r²SCAN's 28%, DD-PBE0's 24% and HISS's 9%. HSE06's changes between metals were off by 12% of the measured changes, within our bar of 50%. None has dispersion, which would lower these open crystals, so errors may cancel there. HSE06's gap of amorphous InGaZnO₄ is 21% under measured ones, and DD-PBE0's and HISS's are 8 to 9% over."], "members": [{"member": "In:Ga:Zn = 3:1:1, cooled at 10 K/ps", "note": "Over 7 of 8 sites, with a standard error of about 0.25. Hops were searched at 8 sites, which lets a form settle lower.", "r²SCAN": -1.83, "HSE06": -1.7, "DD-PBE0": -2.08, "HISS": -2.32, "HSE06, relaxed": -1.73}, {"member": "In:Ga:Zn = 3:2:1, cooled at 10 K/ps", "note": "Over 7 of 8 sites, with a standard error of about 0.20. Hops were searched at 8 sites, which lets a form settle lower.", "r²SCAN": -2.03, "HSE06": -1.95, "DD-PBE0": -2.38, "HISS": -2.67, "HSE06, relaxed": -1.98}], "agreement": {"margin": 0.35, "all methods": {"on_each_member's_sign": {"agree": 2, "disagree": 0}, "on_each_pair's_order": {"agree": 0, "disagree": 0, "too_close_to_tell": 1}}, "HSE06 against r²SCAN": {"on_each_member's_sign": {"agree": 2, "disagree": 0}, "on_each_pair's_order": {"agree": 0, "disagree": 0, "too_close_to_tell": 1}, "mean_difference": 0.105, "mean_absolute_difference_as_percent_of_the_mean_size": 5.4, "mean_absolute_difference_in_changes_between_members_as_percent_of_their_mean_size": null}, "DD-PBE0 against r²SCAN": {"on_each_member's_sign": {"agree": 2, "disagree": 0}, "on_each_pair's_order": {"agree": 0, "disagree": 0, "too_close_to_tell": 1}, "mean_difference": -0.3, "mean_absolute_difference_as_percent_of_the_mean_size": 15.5, "mean_absolute_difference_in_changes_between_members_as_percent_of_their_mean_size": null}, "HISS against r²SCAN": {"on_each_member's_sign": {"agree": 2, "disagree": 0}, "on_each_pair's_order": {"agree": 0, "disagree": 0, "too_close_to_tell": 1}, "mean_difference": -0.565, "mean_absolute_difference_as_percent_of_the_mean_size": 29.3, "mean_absolute_difference_in_changes_between_members_as_percent_of_their_mean_size": null}, "HSE06, relaxed against r²SCAN": {"on_each_member's_sign": {"agree": 2, "disagree": 0}, "on_each_pair's_order": {"agree": 0, "disagree": 0, "too_close_to_tell": 1}, "mean_difference": 0.075, "mean_absolute_difference_as_percent_of_the_mean_size": 3.9, "mean_absolute_difference_in_changes_between_members_as_percent_of_their_mean_size": null}}}]}